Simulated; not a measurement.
{"formula": "CuP2Se", "space_group": "Pbca", "property": "point defect", "of": {"defect": "I on Se's site"}, "method": {"name": "HSE06 supercell at one k-point, with the atoms held where r²SCAN+rVV10 left them after a search in PBEsol, and corrected for its size", "program": "VASP 6.6.1, with our DFT code for the band gap and the permittivities, and pydefect 0.10.1 for the correction"}, "notes": ["Charges from +1 to −1 were calculated, in a supercell of 128 atoms whose images lie 12.9 Å apart. There, at one mean-value k-point, away from Γ, VASP relaxed eleven defect structures with PBEsol, and then, with r²SCAN+rVV10, the best at each charge that the defect held. A relaxation stops, often at its first step in the second functional, once it is predicted to gain under 4 meV more in the first or 8 meV in the second, and that gain is counted. One that runs out of steps may have up to 50 meV left. The size correction (after Kumagai and Oba) uses a static permittivity of 10.3 to 14.8 by axis.", "Only the nearest neighbours are listed, so longer bonds may be left out.", "The remaining notes are on the crystal's structure and ground state.", "r²SCAN+rVV10 puts Cu's and Ag's filled d levels too high, so such a compound's gap is typically 0.6 to 1.1 eV too narrow, and can close."], "caution": "Some of these results are doubtful; see the notes after them.", "values": {"host_band_gap_eV": 1.46, "stable_charges": [1, 0, -1], "transition_levels": [{"charges": "+1/0", "above_valence_band_eV": 0.55, "below_conduction_band_eV": 0.91}, {"charges": "0/-1", "above_valence_band_eV": 0.95, "below_conduction_band_eV": 0.51}]}, "structure": {"cell": {"a": 5.596, "b": 6.492, "c": 16.638}, "sites": [["Cu", "8c", 0.1613, 0.0742, 0.1205], ["P", "8c", 0.1975, 0.7161, 0.4072], ["P", "8c", 0.1959, 0.52, 0.996], ["Se", "8c", 0.0095, 0.7447, 0.6807]], "relaxed_in": "r²SCAN+rVV10", "starting_structure": "a calculated one from the Materials Cloud three-dimensional crystals database, as copied in the data set Massive Atomic Diversity"}, "ground_state": {"method": "r²SCAN+rVV10", "program": "our DFT code", "energy_above_hull_meV_per_atom": 0, "magnetic_order": "none"}, "notes_on_the_results": {"notes": ["VASP then ran HSE06 on three of the defect's structures and on the perfect cell, with the atoms held. Those are the states that were stable in r²SCAN or might become so, and the hybrid hasn't tested any other charge. The valence-band top is the perfect cell's highest level, moved by r²SCAN's step from its k-point to the true top, and the gap of 1.5 eV is HSE06's by our DFT code.", "As the Fermi level rises through the gap, the defect's charge goes from +1 to 0, then −1. (+1/0) lies 0.55 eV above the valence-band top and 0.91 eV below the conduction-band bottom. (0/−1) lies 0.95 eV above the valence-band top and 0.51 eV below the conduction-band bottom.", "Counting from the valence-band top, the study from r²SCAN+rVV10's energies, in the same gap, has (+1/0) at 0.61 eV; (0/−1) at 1.29 eV.", "At a charge of +1, it has 2 Cu at 2.57 to 2.70 Å and 1 P at 2.70 Å, where Se had 1 P at 2.29 Å and 2 Cu at 2.40 to 2.45 Å, and lies 0.3 Å off the site. At a charge of 0, with one unpaired electron and 62% of the atoms' spin on one I and one P, it has 2 Cu at 2.54 to 2.64 Å and 1 P at 2.97 Å, where Se had 1 P at 2.29 Å and 2 Cu at 2.40 to 2.45 Å, and lies 0.4 Å off the site. At a charge of −1, it has 2 Cu at 2.55 to 2.61 Å, where Se had 1 P at 2.29 Å and 2 Cu at 2.40 to 2.45 Å (of which 1 P is now 3.16 Å away), and lies 0.6 Å off the site.", "At a charge of −1 at least one starting structure didn't settle, or rearranged the whole cell, and is left out."], "on_the_method": {"known_error": "Twenty donors' levels were 0.13 eV from measured ones on average, but the eight deeper than 0.1 eV were 0.3 off and the worst 1.2."}}, "run_times": {"this_property": ["Our DFT code, r²SCAN single point (32 atoms, 18 k-points): 38 s on 4 vCPUs (Intel Xeon).", "Our DFT code, r²SCAN single point (32 atoms, 72 k-points): 14 s on 16 vCPUs (AMD EPYC).", "Our DFT code, r²SCAN single point with band energies, 3 runs (32 atoms, 40 k-points): from 19 s (bands at 23 k-points) to 37 s (bands at 79 k-points) on 16 vCPUs (AMD EPYC), summing to 80 s.", "Our DFT code, HSE06 single point with band energies (32 atoms, 30 k-points, bands at 4 k-points): 69 min on 32 vCPUs (AMD EPYC).", "Our DFT code, r²SCAN single point with band energies (32 atoms, 36 k-points, bands at 4 k-points): 17 s on 16 vCPUs (AMD EPYC).", "Our DFT code, r²SCAN DFPT Γ-point phonons, permittivity and Born charges with their ground state (32 atoms, 40 k-points, further k-points of its own for the field's response): 4.0 min on 16 vCPUs (AMD EPYC).", "pydefect, finite-size charge corrections, 12 runs: 2 to 4 s each on 4 vCPUs, summing to 35 s.", "Its runs, timed or not, include those on the perfect crystal, and the semilocal search for the defect's structures."]}}